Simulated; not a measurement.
{"formula": "Ti6FeGa2", "space_group": "P-62m", "property": "magnetic ground state among collinear orders", "method": {"name": "r²SCAN", "program": "dft", "known_error": "On metals of V to Ni other than oxides and halides in our tests, it told rightly whether a magnet has a net moment or is an antiferromagnet in 82 of 96, made strong magnets' net moments 14% too large on average, and gave moments to 13 of 22 that have no magnetic order. Its competing phases and elements may have used any of our builds. Put on one zero, their energies agreed within 0.13 meV per atom in nine of ten, but about one magnetic run in fifty ended in another state."}, "notes": ["The moments are spins alone, and a site's is that within a sphere whose radius is about 0.4 of its atom's shortest bond.", "A label such as Ti1 counts that element's sites, in the structure's order.", "Moments that are too large can reverse the polarisation's sign, as they do in iron.", "r²SCAN puts the magnetic metals Cr, Fe and Co too low in energy beside many of their compounds, so one that has been made can seem unstable, most of all where that element is among its competing phases.", "In our tests r²SCAN made most magnetic metals' net moments too large, a few by over half. A weak moment can be several times too large, and even a large one may not be real."], "caution": "Some of these results are doubtful; see the notes after them.", "values": {"magnetic_order": "ferrimagnetic", "kind_of_order_is_decided_in_this_method": true, "net_moment_μB_per_formula_unit": 1.25, "magnetisation_T": 0.1, "site_moments_μB": {"Ti1": 0.17, "Ti2": 0.24, "Fe": -0.77}, "spin_polarisation_at_fermi_level_percent": -4, "list_of_orders": [{"order": "spins opposed in 2/3 of the Fe–Fe pairs at 7.33 Å (0.1 μB on Ti)", "energy_meV_per_magnetic_atom": -1.5}, {"order": "parallel spins on Fe (0.1 μB on Ti)", "energy_meV_per_magnetic_atom": 0}, {"order": "spins opposed in all of the Fe–Ti1 pairs at 2.87 Å, all of the Ti1–Ti1 pairs at 3.06 Å and 2/3 of the Fe–Fe pairs at 7.33 Å (0.4 μB on only 2/3 of the Ti and 0.2 μB on Fe)", "energy_meV_per_magnetic_atom": 4.0}]}, "structure": {"cell": {"a": 7.333, "c": 3.06}, "sites": [["Ti", "3f", 0.3919, 0, 0], ["Ti", "3g", 0.7486, 0, 0.5], ["Fe", "1a", 0, 0, 0], ["Ga", "2d", "1/3", "2/3", 0.5]], "relaxed_in": "r²SCAN", "starting_structure": "a calculated one from the Alexandria database"}, "ground_state": {"method": "r²SCAN", "program": "dft", "energy_above_hull_meV_per_atom": 44}, "notes_on_the_results": {"notes": ["By their coarse meshes of k-points, the list's energies can be several meV off.", "The polarisation is averaged over about 0.1 eV, and is negative since it favours the minority spin.", "The largest moments, on Fe, are outweighed by an opposed spin that is spread over the other atoms and between them. DFT often gives a metal weak moments that the real one lacks, so this one's may not be real.", "This is the lowest state found from 11 collinear starts. The list's distances and energies, per Fe, are from rougher runs with fewer k-points, on the structure relaxed from parallel spins. With the two compared states relaxed and with the full k-points, the best other state whose large spins aren't parallel lies 4.2 meV per Fe higher. The list leaves out the state without moments, which lies at +6.3."]}}